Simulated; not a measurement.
{"formula": "P4S10", "space_group": "P-1", "property": "electric field gradients and quadrupole couplings", "method": {"name": "r²SCAN+rVV10", "program": "dft", "known_error": "In our tests on 74 crystals, 83 quadrupole couplings of various elements lay typically 10% from the measured ones, and within 25% four times in five, though small ones can be far off."}, "notes": ["The gradients are for atoms at rest. Vzz is the tensor's principal value of largest size. A coupling is the size of eQVzz/h, for the isotope's tabulated quadrupole moment Q (Stone, IAEA, INDC(NDS)-0833, 2021). A site's number counts its element's sites in the structure's order.", "The remaining notes are on the crystal's structure and ground state.", "In a crystal of molecules, the gap in r²SCAN+rVV10 was typically 35 to 45% narrower than by G₀W₀ in our tests."], "caution": "The crystal's structure or ground state is in some doubt; see the notes after the results.", "values": {"sites": {"P1": {"Vzz_1e21_V_per_m2": -5.2, "asymmetry": 0.02}, "P2": {"Vzz_1e21_V_per_m2": -5.33, "asymmetry": 0.02}, "P3": {"Vzz_1e21_V_per_m2": -5.33, "asymmetry": 0.02}, "P4": {"Vzz_1e21_V_per_m2": -5.23, "asymmetry": 0.04}, "S1": {"Vzz_1e21_V_per_m2": -21.1, "asymmetry": 0.53, "Vzz_axis": "at 90° to its shortest bond (to P)", "isotope": "33S", "quadrupole_coupling_size_MHz": 35.4, "highest_NQR_line_MHz": 18.5}, "S2": {"Vzz_1e21_V_per_m2": -21.3, "asymmetry": 0.54, "Vzz_axis": "at 90° to its shortest bond (to P)", "isotope": "33S", "quadrupole_coupling_size_MHz": 35.7, "highest_NQR_line_MHz": 18.7}, "S3": {"Vzz_1e21_V_per_m2": -21.1, "asymmetry": 0.54, "Vzz_axis": "at 89° to its shortest bond (to P)", "isotope": "33S", "quadrupole_coupling_size_MHz": 35.5, "highest_NQR_line_MHz": 18.6}, "S4": {"Vzz_1e21_V_per_m2": 18.8, "asymmetry": 0.01, "Vzz_axis": "towards a neighbouring P", "isotope": "33S", "quadrupole_coupling_size_MHz": 31.5, "highest_NQR_line_MHz": 15.7}, "S5": {"Vzz_1e21_V_per_m2": -21.2, "asymmetry": 0.54, "Vzz_axis": "at 90° to its shortest bond (to P)", "isotope": "33S", "quadrupole_coupling_size_MHz": 35.5, "highest_NQR_line_MHz": 18.6}, "S6": {"Vzz_1e21_V_per_m2": -21.2, "asymmetry": 0.54, "Vzz_axis": "at 90° to its shortest bond (to P)", "isotope": "33S", "quadrupole_coupling_size_MHz": 35.6, "highest_NQR_line_MHz": 18.6}, "S7": {"Vzz_1e21_V_per_m2": 18.4, "asymmetry": 0.01, "Vzz_axis": "towards a neighbouring P", "isotope": "33S", "quadrupole_coupling_size_MHz": 30.9, "highest_NQR_line_MHz": 15.5}, "S8": {"Vzz_1e21_V_per_m2": 18.5, "asymmetry": 0.01, "Vzz_axis": "towards a neighbouring P", "isotope": "33S", "quadrupole_coupling_size_MHz": 31.0, "highest_NQR_line_MHz": 15.5}, "S9": {"Vzz_1e21_V_per_m2": 18.5, "asymmetry": 0.03, "Vzz_axis": "towards a neighbouring P", "isotope": "33S", "quadrupole_coupling_size_MHz": 31.0, "highest_NQR_line_MHz": 15.5}, "S10": {"Vzz_1e21_V_per_m2": -21.3, "asymmetry": 0.54, "Vzz_axis": "at 90° to its shortest bond (to P)", "isotope": "33S", "quadrupole_coupling_size_MHz": 35.7, "highest_NQR_line_MHz": 18.7}}}, "structure": {"cell": {"a": 9.062, "b": 9.178, "c": 9.206, "alpha": 92.58, "beta": 101.36, "gamma": 109.86}, "sites": [["P", "2i", 0.0933, 0.3397, 0.2853], ["P", "2i", 0.1819, 0.8464, 0.0403], ["P", "2i", 0.2563, 0.5836, 0.8136], ["P", "2i", 0.2692, 0.9387, 0.7014], ["S", "2i", 0.0093, 0.4866, 0.7122], ["S", "2i", 0.0224, 0.8403, 0.5968], ["S", "2i", 0.0643, 0.2508, 0.0627], ["S", "2i", 0.2077, 0.9287, 0.2425], ["S", "2i", 0.2868, 0.674, 0.0366], ["S", "2i", 0.2954, 0.0279, 0.9233], ["S", "2i", 0.3187, 0.43, 0.3749], ["S", "2i", 0.3445, 0.4221, 0.8075], ["S", "2i", 0.3738, 0.107, 0.5988], ["S", "2i", 0.3731, 0.7653, 0.6976]], "relaxed_in": "r²SCAN+rVV10", "starting_structure": "a calculated one from the Materials Project"}, "ground_state": {"method": "r²SCAN+rVV10", "program": "dft", "energy_above_hull_meV_per_atom": 0, "magnetic_order": "none"}, "notes_on_the_results": {"notes": ["By Löwdin's projections, S10's p orbital along the axis of Vzz holds 1.81 electrons, and the two across it 1.25 each on average; S2's p orbital along the axis of Vzz holds 1.81 electrons, and the two across it 1.26 each on average; S6's p orbital along the axis of Vzz holds 1.82 electrons, and the two across it 1.26 each on average. These counts move charge from anions to cations, so they compare only between sites with like neighbours, and to about 0.03 electron. In our tests such counts followed large changes of a gradient, but not always those of about 10%.", "The remaining notes are on the crystal's structure and ground state.", "Learned potentials relaxed some other structures of this formula and put them higher, and DFT didn't calculate them, so one may still be lower."]}, "run_times": {"this_property": ["r²SCAN+rVV10 single point with electric field gradients (28 atoms, 60 k-points): 19 s on 16 vCPUs (AMD EPYC).", "r²SCAN+rVV10 single point (28 atoms, 60 k-points): 30 s on 16 vCPUs (AMD EPYC).", "Together these used 13 vCPU-minutes."]}}